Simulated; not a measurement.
{"title": "Electromigration: the electrons' wind on Ti as it jumps into a vacancy of Al2Ti", "method": "Plane-wave PAW DFT, at 570 eV with a Fermi–Dirac smearing of 0.1 eV and no spin–orbit coupling, in a cell of 120 sites at the cold lattice. r²SCAN relaxed this named jump's ends, from shaken starts, and its path, by a nudged elastic band of five images that also tried three routes to the side, and searched its start and top for lower electronic states. Other routes through the crystal weren't searched here. On a spline through that band, and with no further relaxation, 19 images (half of them by symmetry) gave self-consistent Hamiltonians on 4×4×4 k-points, which the program projected on s, p and d orbitals on 2×2×2. The highest energy is that of a parabola through the top three. The wind is from our own script, and not from that program. It sets each Hamiltonian into the infinite crystal, solves for the scattered waves at the Fermi level (broadened by 0.06 eV) to all orders, fills them as a current would with one relaxation time for all, in both spins, and sums their work on the atom and its yielding neighbours. Between images it interpolates the Hamiltonians by a cubic, and takes more points of that wherever the force peaks. PBEsol and RPBE take the same path, scaled to each one's own volume of the crystal, and start from the same spin state. This is a jump in the bulk, whereas atoms in a thin line mostly move along its boundaries and faces.", "our tests": "From cells of 64 sites to ones of 108 or 125, r²SCAN's K changed by 1 to 11% for the own atoms of Al, Cu and Mo, by 9 µΩ·cm (over half of a value near zero) for Rh's, and by 40% for Ni in NiAl. From about 100 sites to twice as many, it changed by 7% for that jump and by 4% for one of Al in CuAl2. Twice as many images changed it by 2% or less for Mn in Cu and Nb in Al3Nb, by 3 and 12 µΩ·cm (17% and nearly all, of values near zero) for Ir in IrAl and Rh in RhSi, and by 6 to 48% for Co in Cu, Rh, Ir, W and Co2Si, whose electronic state seems to switch on the way. A band of 11 images changed it by at most 5% in five crooked jumps, and twice the broadening raised Mo's by 11%. On unrelaxed jumps in PBEsol, a rough second route through the program's own linear response gave the force at the top within about 15% in Cu and Al and 35% in Mo. The single relaxation time is untested, and matters most where electrons and holes nearly cancel.", "lab check": "This method missed its lab check. Against 14 firmly measured effective charges times resistivities, nearly all in noble or simple metals, the main method had the wrong sign in 1 (sodium, whose cold cell distorted), and erred by a factor of 1.7 on average, with a wrong sign counted as tenfold. Against 14 less certain ones it had the wrong sign in 4, and the factor was 3.3. In transition metals its sign was wrong in 3 of 4. Most measurements include the direct force, and laboratories differ severalfold. We found none for Ru, Mo, Rh, Ir, W or a compound.", "host": {"formula": "Al2Ti", "structure": "space group Cmmm", "space group": "Cmmm (65)", "a, b and c in r²SCAN, Å": [3.916, 12.078, 3.99]}, "jump": {"sites": "from the Ti site to another", "length, Å": 2.99, "in units of a, b and c": [0.5, 0.19, 0.0], "its path, in r²SCAN": "With its copies this jump leads only along chains. By itself it then carries matter only that way, so K along the jump needn't be that of the drift."}, "result": {"about": "K is the current's work over the whole jump, divided by the jump's length, the charge e and the current density. It's negative where the atom is pushed along the electrons' flow, towards the anode, and K over the metal's resistivity is the wind's part of this jump's effective charge Z*. The field's direct force isn't in it. An element's measured Z* combines all the jumps that carry it through the crystal, and a solute's also has the flow of vacancies around it.", "the wind's coefficient K, in µΩ·cm, for a current along the jump": {"r²SCAN": -29, "PBEsol": -79, "RPBE": -75}, "K with the Fermi level 0.05 eV lower and higher, in r²SCAN": [-40, -30], "direction": "As calculated, with the current along the jump, the wind pushes it along the electrons' flow in each method, and their range is 82% of their mean. K's real sign may be the opposite, since this method often had the wrong sign against the few, uncertain measurements in transition metals. This record's doubts may reach the sign too.", "K for other currents, over the jump's length in their direction, in r²SCAN": {"along a": -113, "along b": 34}, "the size of its mean force at 10 MA/cm², in r²SCAN, eV/µm": 0.029, "the highest energy over the start, with no current, eV": {"r²SCAN": 2.42, "PBEsol": 2.4, "RPBE": 2.22}, "rates": {"about": "The common logarithm of (kT/h) exp(−E/kT), per second, for this jump once the vacancy is there, with the highest energy as E. The prefactor is assumed, so it may be a power of ten or two off. In our tests, larger cells changed such barriers by up to 7%, or by up to about 2.5 powers of ten at 105 °C.", "105 °C": {"r²SCAN": -19.4, "PBEsol": -19.1, "RPBE": -16.7}, "400 °C": {"r²SCAN": -5.0, "PBEsol": -4.8, "RPBE": -3.5}}}, "along the path, in r²SCAN": {"the atom's progress along the jump at each image, Å": [-0.01, 0.11, 0.25, 0.4, 0.57, 0.76, 0.94, 1.13, 1.31, 1.5, 1.68, 1.86, 2.05, 2.23, 2.42, 2.59, 2.74, 2.88, 3.0], "energy at each image, eV": [0.0, 0.06, 0.25, 0.56, 0.99, 1.5, 1.97, 2.26, 2.39, 2.42, 2.39, 2.26, 1.97, 1.5, 0.99, 0.56, 0.25, 0.06, 0.0], "K in each stretch between images, µΩ·cm": [61, 61, 66, 88, 85, 8, -50, -197, -308, -308, -196, -50, 8, 85, 88, 66, 61, 61], "its nearest atoms in r²SCAN, Å": {"at the start": ["2 Al at 2.72", "2 Al at 2.74", "2 Al at 2.79", "2 Al at 2.80", "2 Al at 2.87", "1 Ti at 2.98"], "at the top": ["4 Al at 2.60", "2 Al at 3.03"]}, "its moment at each image, μB": [0.0, 0.0, 0.0, 0.0, 0.0, 0.3, 0.7, 1.1, 1.1, 1.2, 1.1, 1.1, 0.7, 0.3, 0.0, 0.0, 0.0, 0.0, 0.0], "the whole defect's resistivity, µΩ·cm per at.%": {"by our script, with Ziman's formula, along the jump": {"at the start": 47.7, "at the middle image": 70.0}, "at the start, as a mean over directions": {"by that formula": 52.2, "by the program's own solver, in r²SCAN": 49.8}}}, "doubts": ["Some of these results are doubtful; see the notes after them."], "series": ["The electrons' wind on the host atoms in conductors for wiring"], "structures, in r²SCAN": {"crystal": {"primitive vectors, Å": [[3.9157, 0.0, 0.0], [0.0, 0.0, 3.9897], [1.9578, -6.0389, 0.0]], "atoms, Å": ["Ti 1.9578 -4.1496 0", "Ti 3.9157 -1.8893 0", "Al 1.9578 0 0", "Al 0 0 1.9949", "Al 1.9578 -2.084 1.9949", "Al 3.9157 -3.9549 1.9949"], "supercell, in primitive vectors": [[-1, 0, 2], [-2, -2, -1], [2, -2, 1]]}, "the jump's two sites, Å": [[1.9578, -4.1496, 0.0], [3.9157, -1.8893, 0.0]], "the atom and its nearest at the start, from its first site": ["Ti -0.023 0.003 0", "Al 1.958 -1.861 0", "Al -1.971 -1.897 0", "Al -0.007 -1.89 -1.986", "Al -0.006 -1.89 1.986", "Al -1.966 0.202 1.994", "Al -1.966 0.203 -1.995", "Al 1.957 0.205 -1.975", "Al 1.957 0.205 1.975", "Al 0.007 2.075 -1.982", "Al 0.007 2.075 1.982", "Ti -1.983 2.253 0", "Ti 0.004 -3.784 -0.001", "Ti -3.919 0.001 0", "Ti 3.938 0.004 0", "Ti 0.004 0.018 3.966", "Ti 0.005 0.018 -3.966", "Al 0.049 4.059 0", "Al -3.917 -1.888 -1.997", "Al -3.917 -1.887 1.997"], "the atom and its nearest at the top, from its first site": ["Ti 0.979 1.13 0", "Al -0.066 2.135 -2.159", "Al -0.067 2.135 2.16", "Al 2.024 0.125 2.16", "Al 2.025 0.126 -2.16", "Al 1.885 -1.762 0", "Al 0.073 4.023 -0.001", "Ti 3.896 0.007 0", "Ti -1.938 2.253 0", "Al 3.875 2.066 1.97", "Al 3.874 2.066 -1.97", "Al -1.917 0.194 1.969", "Al -1.917 0.194 -1.97", "Al 1.965 4.102 1.97", "Al -0.007 -1.841 -1.97", "Al -0.007 -1.842 1.97", "Al 1.965 4.102 -1.97", "Al 3.865 4.079 0", "Al -1.907 -1.818 0"]}, "notes_on_the_results": {"doubts": ["The search found moments, which the wind's runs have, but the path was relaxed without them."]}, "run_times": ["r²SCAN relaxation of the perfect crystal (6 atoms): 32 s on 8 vCPUs (AMD EPYC).", "r²SCAN relaxations and nudged elastic band in the DFT code (119 atoms): 6,183 s on 16 vCPUs (Intel Xeon).", "r²SCAN single points along a jump, with their models in local orbitals, in the DFT code (119 atoms): 7,057 s on 32 vCPUs (AMD EPYC).", "PBEsol stresses of the perfect crystal, for its volume, in the DFT code (6 atoms): 42 s on 8 vCPUs (AMD EPYC).", "PBEsol single points along a jump, with their models in local orbitals, in the DFT code (119 atoms): 3,017 s on 32 vCPUs (AMD EPYC).", "RPBE stresses of the perfect crystal, for its volume, in the DFT code (6 atoms): 44 s on 8 vCPUs (AMD EPYC).", "RPBE single points along a jump, with their models in local orbitals, in the DFT code (119 atoms): 3,344 s on 32 vCPUs (AMD EPYC).", "r²SCAN residual resistivity in the DFT code, in which at least one calculation stopped for want of memory: 1,151 s on 16 vCPUs (Intel Xeon).", "r²SCAN residual resistivity in the DFT code (119 atoms): 38 s on one H100."]}